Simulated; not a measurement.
{"formula": "Ag5Au6Bi", "space_group": "Immm", "property": "plasma frequency and Fermi velocity", "method": {"name": "r²SCAN", "program": "The DFT code and BoltzTraP2 26.3.1", "known_error": "In our tests on 28 metals, its plasma frequencies missed the measured ones by 13% in the median and were mostly too high, most of all in the magnets Fe and FeSn, at 1.7 and 2.6 times the measured."}, "notes": ["BoltzTraP2 interpolated the bands from 2875 irreducible k-points. The sums over the Fermi surface are at 300 K, without spin–orbit coupling. The plasma frequency is Drude's, unscreened. All electrons are taken to have one mean free path λ, which isn't calculated. Correlations that make electrons heavier are left out."], "structure": {"cell": {"a": 4.148, "b": 8.402, "c": 12.667}, "sites": [["Ag", "2a", 0, 0, 0], ["Ag", "4i", 0, 0, 0.3251], ["Ag", "4j", 0.5, 0, 0.1665], ["Au", "4h", 0, 0.2648, 0.5], ["Au", "8l", 0, 0.2441, 0.1698], ["Bi", "2d", 0.5, 0, 0.5]], "relaxed_in": "r²SCAN", "starting_structure": "a calculated one from the Alexandria database"}, "values": {"plasma_frequency_eV": 5.36, "rms_fermi_velocity_1e5_m_per_s": 8.44, "resistivity_times_mean_free_path_1e-16_ohm_m2": 15.4, "lowest_plasma_frequency_eV": 5.25, "highest_plasma_frequency_eV": 5.52, "resistivity_times_mean_free_path_along_best_axis_1e-16_ohm_m2": 14.6, "resistivity_times_mean_free_path_along_worst_axis_1e-16_ohm_m2": 16.2}, "ground_state": {"method": "r²SCAN", "program": "dft", "energy_above_hull_meV_per_atom": 52, "magnetic_order": "none"}, "notes_on_the_results": {"notes": ["The plasma frequency is 5.52 eV along a, 5.31 along c and 5.25 along b, with a root mean square of 5.36. On their own k-mesh, these sums have 0.28 states per eV and atom at the Fermi level.", "The resistivity times λ is 14.6 × 10⁻¹⁶ Ω m² along a, 15.4 along b and 16.2 along c, with a harmonic mean of 15.4."]}, "run_times": {"this_property": ["r²SCAN single point with band energies, 13 runs (12 atoms, 225 k-points): from 14 s (bands at 188 k-points) to 81 s (bands at 320 k-points) on 16 vCPUs, summing to 9.1 min.", "BoltzTraP2, band interpolation and Boltzmann transport, 5 runs (12 atoms, 6 bands): from 8 s (64 irreducible k-points) to 51 s (2,875 irreducible k-points) on 4 vCPUs (AMD EPYC), summing to 96 s.", "Together these used 2.5 vCPU-hours."]}}